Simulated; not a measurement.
{"material": "amorphous Hf₆₃Si₂₇Ta₁₀ oxide", "nominal_atomic_percent": {"Hf": 20.66, "O": 67.21, "Si": 8.85, "Ta": 3.28}, "how_its_cells_were_made": "The learned potential PET-MAD-S 1.6 cooled 6 melts of about 100 atoms (starting temperature 4200 to 4400 K) at 93 to 97 K/ps, with its pressure corrected to DFT's, to 45% of their starting temperature, and then to 300 K in a few ps. VASP, in r²SCAN+rVV10 without spin, then relaxed each glass's atoms and volume at 0 K. Springs kept the hot anions from pairing. So fast a quench leaves more disorder than a real glass has, and the composition may really crystallise or unmix.", "cell": "Number 1 of 6. One cell's values scatter about the glass's.", "atoms_in_the_cell": {"Hf": 21, "O": 70, "Si": 9, "Ta": 4}, "structure": {"method": "A learned potential's quench, last relaxed in r²SCAN+rVV10 by our DFT code.", "cubic_cell_side_angstrom": 11.264, "positions_angstrom": {"Hf": [[6.0, 2.43, 8.11], [9.58, 6.38, 4.1], [10.34, 9.49, 9.73], [4.36, 10.43, 6.17], [4.74, 5.92, 1.17], [2.46, 9.06, 1.78], [8.01, 2.69, 5.04], [7.24, 10.3, 4.48], [4.4, 7.78, 4.03], [3.6, 4.31, 9.64], [1.62, 10.62, 4.65], [2.68, 1.12, 10.98], [7.0, 7.52, 6.67], [0.41, 6.58, 10.92], [4.21, 5.36, 6.54], [7.51, 10.25, 8.39], [10.09, 0.72, 6.65], [1.72, 8.6, 8.26], [8.1, 0.91, 10.91], [0.23, 0.49, 1.43], [5.51, 7.59, 9.57]], "O": [[0.33, 4.74, 0.6], [0.44, 6.44, 7.1], [8.3, 0.68, 5.65], [5.35, 10.26, 7.91], [9.31, 2.45, 3.47], [2.92, 4.81, 0.46], [1.48, 0.74, 3.12], [9.98, 2.76, 5.99], [4.18, 9.84, 0.99], [2.55, 9.51, 6.58], [0.03, 10.87, 5.71], [8.7, 9.28, 3.4], [7.37, 3.06, 6.94], [10.87, 8.58, 7.82], [0.87, 2.59, 4.46], [3.63, 7.35, 2.1], [5.4, 4.09, 1.29], [3.72, 8.74, 9.22], [7.01, 0.89, 9.09], [7.63, 0.5, 3.17], [7.12, 10.74, 0.89], [1.02, 9.92, 9.46], [4.17, 1.68, 0.85], [5.07, 2.95, 10.15], [9.48, 1.26, 1.14], [5.49, 0.04, 4.75], [4.91, 4.14, 8.09], [4.91, 1.36, 6.88], [8.02, 4.76, 4.08], [6.1, 5.67, 5.72], [0.76, 9.4, 3.08], [3.49, 2.23, 3.4], [6.02, 9.1, 3.02], [6.16, 2.64, 4.33], [3.16, 9.36, 3.8], [7.63, 9.47, 6.41], [10.24, 11.22, 3.01], [7.67, 7.16, 4.57], [1.24, 7.82, 0.87], [9.45, 2.3, 9.93], [7.24, 8.18, 8.65], [1.94, 4.19, 2.87], [8.93, 6.77, 6.97], [3.43, 6.64, 5.25], [1.89, 10.81, 0.8], [4.67, 5.92, 10.35], [10.49, 9.94, 0.72], [9.46, 10.74, 8.05], [10.1, 7.2, 2.37], [2.18, 2.83, 9.91], [3.94, 3.63, 5.64], [0.2, 4.54, 9.05], [6.03, 7.51, 0.46], [5.66, 6.14, 3.15], [2.63, 5.18, 7.99], [5.28, 6.85, 7.74], [5.39, 8.7, 5.58], [6.87, 2.11, 0.53], [8.53, 10.26, 10.18], [10.51, 7.74, 5.21], [10.15, 7.64, 10.35], [1.61, 7.0, 9.46], [0.1, 1.65, 8.01], [0.47, 1.18, 10.76], [10.73, 4.9, 4.6], [3.69, 0.2, 9.57], [0.94, 3.96, 6.58], [5.81, 9.66, 10.2], [1.5, 2.43, 1.43], [3.04, 0.55, 5.37]], "Si": [[4.54, 10.16, 9.33], [1.65, 4.15, 1.3], [1.89, 2.46, 3.19], [6.79, 5.79, 4.26], [9.05, 1.07, 2.74], [5.39, 2.68, 0.5], [10.4, 7.4, 6.8], [11.24, 3.58, 5.34], [1.01, 5.07, 7.73]], "Ta": [[11.22, 2.58, 9.54], [4.53, 2.01, 4.94], [5.95, 9.38, 1.16], [10.24, 9.11, 2.43]]}}, "density": {"method": "The volume that VASP's r²SCAN+rVV10 gave after the learned potential's quench.", "known_error": "It was 4% from the measured density (root mean square) in 45 oxide glasses and dense films.", "g_per_cm3": 6.79}, "thermal_conductivity": {"method": "Calculated by the harmonic theory of Allen and Feldman, in r²SCAN+rVV10 without spin, by our plane-wave PAW DFT code. That relaxed the cell's atoms again at its volume, to 0.003 eV/Å, and found its force constants by perturbation theory, at 500 eV and Γ. They were interpolated to 4×4×4 wavevectors, with the long-ranged forces of the Born charges. A mode's diffusivity sums its couplings to the others by the heat flux, and we gave that sum's delta function a Gaussian's standard deviation of 1.2 meV, which is four spacings of the lower half of the modes. The modes have Bose–Einstein statistics, and the structure is frozen at every temperature. Anharmonicity, the long free paths of sound waves, any electrons' heat and a film's interfaces are left out.", "known_error": "It usually reads low, and it failed its check on films. For about 55 bulk oxide glasses at room temperature, it gave a median 0.8 of the measured value, and 0.65 to 1.1 for eight in ten. About a quarter of those were measured as diffusivities, which we multiplied by our own heat capacities. For 19 oxide and nitride films the median was 0.8 too, but that range was 0.5 to 1.6, and it predicted the changes between one laboratory's films no better than assuming none. In–Zn and In–Ga–Zn oxides read 0.45 to 0.75, and no oxide of Hf or Zr could be checked. Other temperatures are nearly unchecked, and the cold values can be much lower still, as Si₃N₄'s was at 100 K.", "at_300_k_w_per_m_k": 0.606, "along_x_y_and_z_at_300_k_w_per_m_k": [0.58, 0.59, 0.647], "by_temperature_w_per_m_k": {"100 K": 0.317, "150 K": 0.423, "200 K": 0.502, "250 K": 0.561, "300 K": 0.606, "400 K": 0.664, "500 K": 0.698, "600 K": 0.72}}, "dielectric_response": {"method": "Perturbation theory in r²SCAN+rVV10 by our DFT code, on a shifted 2×2×2 mesh, with the ions' part from the harmonic modes at Γ. One soft mode can dominate that part in a cell.", "known_error": "These weren't themselves checked against measurements. In 356 oxide cells both constants were a median 2% above those of a method in VASP, whose static constant erred by about 25% against measured oxides. That one was 1.6 to 1.8 times too high for five of nine films with much La or Zr, and only 0.4 to 0.6 of the four highest measured constants, those of Nb₂O₅, SrTa₂O₆, LaLuO₃ and a bismuth borate.", "electronic_dielectric_constant": 3.51, "static_dielectric_constant": 12.3, "mean_born_charges_e": {"Hf": 4.8, "O": -2.19, "Si": 3.49, "Ta": 5.2}}, "run_times": ["r²SCAN+rVV10 relaxation, perturbation theory with a field and Allen–Feldman sums in our DFT code (104 atoms): 1,051 s on 16 vCPUs (AMD EPYC)."]}